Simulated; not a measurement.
{"material": "Pnma NiSi(001) on I4/mmm MoSi₂(001)", "family": "joints between two conductors", "design": {"substrate": "MoSi2", "film": "NiSi", "fit": 1}, "method": "One abrupt interface between two stoichiometric slabs in vacuum, at 0 K, with the film strained to the substrate. Indices are on the axes of each space group's standard setting. Each crystal was relaxed beforehand in r²SCAN+rVV10 in VASP. The learned potential PET-MAD ranked its faces and endings, and with D3 chose the arrangement, and but for magnetic metals and some other magnets set the film's thinning and inner displacements and each slab's far face, which DFT holds as they are. r²SCAN+rVV10 in our DFT code (PAW, 480 eV, dipole correction) relaxed up to 6 Å on each side of the interface, and the same atoms of each slab alone, for up to three pairs of endings. The values are those of the pair with the highest work of separation less the cost of its two cuts, which is the potential's less what the bare slabs gain in DFT.", "check_against_measurements": {"summary": "The works were compared with published values for 30 pairs. The 6 pairs of solid elements, whose values rest on estimated surface energies, were 0.27 J/m² off (root mean square), but the 24 of a metal on a carbide, nitride or boride, mostly measured as liquid drops and then raised by 28% (the median by which the solid metals' calculated surface energies exceed their liquids' measured surface tensions), were 1.3 J/m² too high on average, and their differences hardly beat predicting none (1.15 against 1.26 J/m²). The work functions of 41 faces, nearly all of elements, were 0.31 eV off, and 0.11 eV too low on average. Works between other compounds, and the distance, are unchecked. About a fifth of the library was added after this comparison: most of its magnets, ordered alloys and semimetals, every crystal of over 24 atoms, and those with Pr, Nd or a noble gas.", "properties": {"work of separation": {"bar": "missed, with an error in a change of 1.18 J/m², against a bar of 0.45 and 1.44 for predicting no change", "least_change_taken_as_resolved": "1.45 J/m²"}, "contact potential": {"bar": "missed, with an error in a change of 0.41 eV, against a bar of 0.30 and 0.82 for predicting no change", "least_change_taken_as_resolved": "0.45 eV"}}}, "warnings": ["Nothing tests how far the two crystals would react in time, or whether this interface could be grown. Other faces, endings or oxygen contents can give very different values."], "substrate": {"formula": "MoSi2", "space_group": "I4/mmm", "lattice_lengths_A": [3.198, 3.198, 7.817], "face": "(001)", "cells_in_the_ending": 1, "outer_planes_before_relaxing": "Si, Mo at 1.3 Å, Si at 2.6 Å", "on_the_relaxed_bare_face": "each element's outermost atom lies at a depth of 0.0 Å for Si and 1.2 Å for Mo", "bare_work_function_eV": 4.6}, "film": {"formula": "NiSi", "space_group": "Pnma", "lattice_lengths_A": [5.109, 3.329, 5.567], "face": "(001)", "cells_in_the_ending": 1, "outer_planes_before_relaxing": "Si, Ni at 0.6 Å, Ni at 1.3 Å, Si at 1.9 Å", "on_the_relaxed_bare_face": "each element's outermost atom lies at a depth of 0.0 Å for Si and 0.6 Å for Ni", "note": "The lattice lengths are the unstrained crystal's, and the bare levels the strained film's.", "bare_work_function_eV": 4.57}, "fit": "6 cells of NiSi(001) on 10 of MoSi₂(001), with [100] along [130], in 102.3 Å² and 210 atoms; the film is strained by +1.3% and −1.0% in the plane and −0.3% along its normal", "values": {"work_of_separation_J_per_m2": 3.05, "shortest_distance_across_A": 2.28, "contact_potential_eV": -0.03}, "standard_errors": {}, "definitions": {"work_of_separation_J_per_m2": "The energy to part the interface into two relaxed slabs, with the film still strained.", "shortest_distance_across_A": "The shortest distance between an atom of the substrate and one of the film.", "contact_potential_eV": "The film's work function less the substrate's, on the bare faces that join."}, "search": ["the learned potential PET-MAD, with D3's dispersion, relaxed 32 placings, and has a work of separation of 2.97 J/m² for this one", "MoSi₂ ends, before relaxing and in one cell of its face, in Si, Mo at 1.3 Å, Si at 2.6 Å", "NiSi ends, before relaxing and in one cell of its face, in Si, Ni at 0.6 Å, Ni at 1.3 Å, Si at 1.9 Å"], "other_endings": [], "bonding": "shortest distance across 2.28 Å (Ni–Si, the film's atom first); contacts within 1.17 times their covalent radii and 0.7 Å of both atoms' shortest: Ni–Si 12.7 per nm² at 2.28–2.58 Å, Si–Si 9.8 per nm² at 2.28–2.51 Å, Si–Mo 5.9 per nm² at 2.50–2.92 Å", "structure": {"cell_A": [[3.198, 9.594, 0.0], [-9.594, 3.198, 0.0], [0.0, 0.0, 38.4]], "symbols": "Si Mo Si Si Mo Si Si Mo Si Si Mo Si Si Mo Si Si Mo Si Si Mo Si Si Mo Si Si Mo Si Si Mo Si Si Mo Si Si Mo Si Si Mo Si Si Mo Si Si Mo Si Si Mo Si Si Mo Si Si Mo Si Si Mo Si Si Mo Si Si Mo Si Si Mo Si Si Mo Si Si Mo Si Si Mo Si Si Mo Si Si Mo Si Si Mo Si Si Mo Si Si Mo Si Si Ni Ni Si Si Ni Ni Si Si Ni Ni Si Si Ni Ni Si Si Ni Ni Si Si Ni Ni Si Si Ni Ni Si Si Ni Ni Si Si Ni Ni Si Si Ni Ni Si Si Ni Ni Si Si Ni Ni Si Si Ni Ni Si Si Ni Ni Si Si Ni Ni Si Si Ni Ni Si Si Ni Ni Si Si Ni Ni Si Si Ni Ni Si Si Ni Ni Si Si Ni Ni Si Si Ni Ni Si Si Ni Ni Si Si Ni Ni Si Si Ni Ni Si Si Ni Ni Si Si Ni Ni Si Si Ni Ni Si Si Ni Ni Si Si Ni Ni Si", "substrate_atoms": 90, "positions_from_the_learned_potential_A": [[-4.79, 4.79, 7.15], [-6.4, 3.2, 8.39], [-4.8, 4.8, 9.65], [-3.2, 6.4, 10.95], [-4.8, 4.8, 12.22], [-6.4, 3.2, 13.5], [-4.77, 4.8, 14.85], [-6.42, 3.18, 16.07], [-4.63, 4.75, 17.41], [-4.79, 7.99, 7.15], [-6.4, 6.39, 8.39], [-4.8, 7.99, 9.65], [-3.2, 9.59, 10.95], [-4.8, 7.99, 12.22], [-6.38, 6.39, 13.5], [-4.8, 7.98, 14.83], [-6.36, 6.37, 16.1], [-4.85, 8.09, 17.37], [-4.79, 11.19, 7.15], [-6.4, 9.59, 8.39], [-4.8, 11.19, 9.65], [-6.4, 3.2, 10.95], [-4.8, 11.19, 12.22], [-6.4, 9.6, 13.51], [-4.81, 11.19, 14.82], [-6.43, 9.58, 16.09], [-4.96, 11.09, 17.45], [-1.6, 4.79, 7.15], [-3.2, 3.2, 8.39], [-1.6, 4.8, 9.65], [-0.0, 6.4, 10.95], [-1.6, 4.8, 12.22], [-3.19, 3.23, 13.51], [-1.59, 4.82, 14.91], [-3.19, 3.19, 16.08], [-1.31, 3.89, 17.8], [-1.6, 7.99, 7.15], [-3.2, 6.39, 8.39], [-1.6, 7.99, 9.65], [-0.0, 9.59, 10.95], [-1.6, 7.99, 12.22], [-3.19, 6.39, 13.53], [-1.6, 8.0, 14.79], [-3.19, 6.45, 16.13], [-1.52, 8.18, 17.26], [-1.6, 11.19, 7.15], [-3.2, 9.59, 8.39], [-1.6, 11.19, 9.65], [-3.2, 3.2, 10.95], [-4.8, 1.6, 12.22], [-3.21, 9.6, 13.51], [-4.81, 1.62, 14.77], [-3.23, 9.6, 16.05], [-1.71, 11.18, 17.26], [-7.99, 4.79, 7.15], [-6.4, 12.79, 8.39], [-7.99, 4.8, 9.65], [-6.4, 6.4, 10.95], [-7.99, 4.8, 12.22], [-6.4, 12.77, 13.5], [-7.97, 4.76, 14.78], [3.18, 9.56, 16.09], [-8.0, 4.83, 17.32], [-7.99, 7.99, 7.15], [-0.0, 3.2, 8.39], [-7.99, 7.99, 9.65], [-6.4, 9.59, 10.95], [1.6, 4.8, 12.22], [0.0, 3.21, 13.48], [1.6, 4.81, 14.78], [0.06, 3.17, 15.94], [1.55, 4.73, 17.26], [1.6, 7.99, 7.15], [-0.0, 6.39, 8.39], [1.6, 7.99, 9.65], [-0.0, 0.0, 10.95], [1.6, 7.99, 12.22], [-0.01, 6.39, 13.52], [1.57, 7.98, 14.84], [0.0, 6.44, 16.14], [1.52, 8.08, 17.48], [-1.6, 1.6, 7.15], [-0.0, 9.59, 8.39], [-1.6, 1.6, 9.65], [-0.0, 3.2, 10.95], [-1.6, 1.6, 12.22], [-0.0, 9.59, 13.5], [-1.58, 1.61, 14.74], [-0.0, 9.66, 16.08], [-1.49, 1.6, 17.19], [2.21, 7.31, 31.25], [1.07, 9.23, 30.88], [-1.31, 2.08, 30.22], [-0.2, 0.09, 29.77], [0.83, 8.48, 28.72], [1.93, 6.47, 28.19], [2.74, 8.88, 27.53], [-1.56, 1.32, 26.95], [2.2, 7.3, 26.01], [1.11, 9.33, 25.44], [-1.29, 2.13, 24.76], [-0.19, 0.1, 24.19], [0.81, 8.49, 23.22], [1.94, 6.49, 22.66], [2.78, 8.83, 22.01], [-1.61, 1.21, 21.54], [2.37, 7.21, 20.44], [1.28, 9.13, 19.97], [-1.58, 2.07, 19.39], [-0.05, 0.24, 18.75], [0.61, 2.51, 31.25], [-0.53, 4.44, 30.88], [0.29, 6.87, 30.22], [1.4, 4.89, 29.77], [-0.77, 3.69, 28.72], [0.33, 1.67, 28.19], [1.14, 4.09, 27.53], [0.04, 6.11, 26.95], [0.61, 2.5, 26.01], [-0.49, 4.53, 25.44], [0.31, 6.93, 24.76], [1.41, 4.9, 24.19], [-0.85, 3.73, 23.27], [0.3, 1.71, 22.71], [0.97, 4.17, 22.04], [-0.02, 6.2, 21.41], [0.33, 2.56, 20.51], [-0.75, 4.58, 19.94], [0.38, 6.87, 19.19], [1.47, 4.81, 19.54], [-4.19, 9.44, 31.25], [-5.32, 11.36, 30.88], [-7.7, 4.21, 30.22], [-6.59, 2.22, 29.77], [-5.57, 10.61, 28.72], [-4.47, 8.6, 28.19], [-3.66, 11.02, 27.53], [-7.96, 3.45, 26.95], [-4.19, 9.43, 26.01], [-5.29, 11.46, 25.44], [-7.69, 4.26, 24.76], [-6.59, 2.23, 24.19], [-5.53, 10.61, 23.25], [-4.35, 8.58, 22.63], [-3.65, 11.0, 21.98], [-7.95, 3.42, 21.54], [-4.16, 9.41, 20.43], [-5.05, 11.48, 19.8], [-7.75, 4.43, 19.52], [-6.49, 2.86, 18.66], [-5.78, 4.64, 31.25], [-6.92, 6.57, 30.88], [-6.11, 9.01, 30.22], [-4.99, 7.02, 29.77], [-7.17, 5.82, 28.72], [-6.07, 3.8, 28.19], [-5.26, 6.22, 27.53], [-6.36, 8.25, 26.95], [-5.79, 4.63, 26.01], [-6.89, 6.66, 25.44], [-6.09, 9.06, 24.76], [-4.99, 7.03, 24.19], [-7.14, 5.85, 23.17], [-5.97, 3.77, 22.65], [-5.11, 6.15, 22.04], [-6.28, 8.27, 21.5], [-5.62, 4.51, 20.44], [-7.0, 6.41, 20.59], [-5.98, 8.97, 19.18], [-6.08, 6.37, 18.62], [-0.99, 8.37, 31.25], [-2.12, 10.3, 30.88], [-4.51, 3.14, 30.22], [-3.39, 1.16, 29.77], [-2.37, 9.55, 28.72], [-1.27, 7.53, 28.19], [-0.46, 9.95, 27.53], [-4.76, 2.38, 26.95], [-0.99, 8.36, 26.01], [-2.09, 10.39, 25.44], [-4.49, 3.2, 24.76], [-3.39, 1.17, 24.19], [-2.36, 9.6, 23.27], [-1.37, 7.59, 22.56], [-0.5, 9.9, 21.97], [-4.77, 2.28, 21.33], [-1.04, 8.43, 20.27], [-2.23, 10.48, 19.65], [-4.17, 2.99, 19.02], [-0.08, 10.3, 18.7], [-2.59, 3.58, 31.25], [-3.72, 5.5, 30.88], [-2.91, 7.94, 30.22], [-1.8, 5.95, 29.77], [-3.97, 4.75, 28.72], [-2.87, 2.73, 28.19], [-2.06, 5.15, 27.53], [-3.16, 7.18, 26.95], [-2.59, 3.57, 26.01], [-3.69, 5.6, 25.44], [-2.89, 8.0, 24.76], [-1.79, 5.96, 24.19], [-3.93, 4.78, 23.32], [-2.94, 2.74, 22.69], [-2.12, 5.21, 22.01], [-3.19, 7.15, 21.16], [-2.71, 3.62, 20.58], [-3.83, 5.58, 19.55], [-3.01, 8.03, 18.94], [-1.7, 6.14, 18.46]], "relaxed_positions_A": [[-4.79, 4.79, 7.15], [-6.4, 3.2, 8.39], [-4.8, 4.8, 9.65], [-3.2, 6.4, 10.95], [-4.8, 4.8, 12.22], [-6.39, 3.2, 13.51], [-4.77, 4.8, 14.87], [-6.43, 3.19, 16.12], [-4.59, 4.77, 17.47], [-4.79, 7.99, 7.15], [-6.4, 6.39, 8.39], [-4.8, 7.99, 9.65], [-3.2, 9.59, 10.95], [-4.8, 7.99, 12.22], [-6.38, 6.39, 13.51], [-4.8, 7.98, 14.86], [-6.34, 6.37, 16.18], [-4.83, 8.15, 17.4], [-4.79, 11.19, 7.15], [-6.4, 9.59, 8.39], [-4.8, 11.19, 9.65], [-6.4, 3.2, 10.95], [-4.8, 11.19, 12.22], [-6.39, 9.6, 13.52], [-4.79, 11.18, 14.86], [-6.41, 9.57, 16.13], [-4.98, 11.08, 17.51], [-1.6, 4.79, 7.15], [-3.2, 3.2, 8.39], [-1.6, 4.8, 9.65], [-0.0, 6.4, 10.95], [-1.6, 4.8, 12.22], [-3.19, 3.22, 13.52], [-1.61, 4.82, 14.92], [-3.2, 3.19, 16.13], [-1.24, 3.8, 17.91], [-1.6, 7.99, 7.15], [-3.2, 6.39, 8.39], [-1.6, 7.99, 9.65], [-0.0, 9.59, 10.95], [-1.6, 7.99, 12.22], [-3.19, 6.39, 13.54], [-1.6, 7.99, 14.84], [-3.19, 6.46, 16.17], [-1.46, 8.13, 17.35], [-1.6, 11.19, 7.15], [-3.2, 9.59, 8.39], [-1.6, 11.19, 9.65], [-3.2, 3.2, 10.95], [-4.8, 1.6, 12.22], [-3.2, 9.6, 13.52], [-4.79, 1.63, 14.82], [-3.19, 9.6, 16.13], [-1.72, 11.21, 17.3], [-7.99, 4.79, 7.15], [-6.4, 12.79, 8.39], [-7.99, 4.8, 9.65], [-6.4, 6.4, 10.95], [-7.99, 4.8, 12.22], [-6.39, 12.77, 13.51], [-7.97, 4.77, 14.82], [3.16, 9.54, 16.16], [-8.0, 4.82, 17.38], [-7.99, 7.99, 7.15], [-0.0, 3.2, 8.39], [-7.99, 7.99, 9.65], [-6.4, 9.59, 10.95], [1.6, 4.8, 12.22], [-0.01, 3.21, 13.48], [1.6, 4.81, 14.8], [0.05, 3.16, 15.99], [1.54, 4.7, 17.26], [1.6, 7.99, 7.15], [-0.0, 6.39, 8.39], [1.6, 7.99, 9.65], [-0.0, 0.0, 10.95], [1.6, 7.99, 12.22], [-0.01, 6.39, 13.53], [1.58, 7.97, 14.86], [0.02, 6.44, 16.17], [1.53, 8.02, 17.5], [-1.6, 1.6, 7.15], [-0.0, 9.59, 8.39], [-1.6, 1.6, 9.65], [-0.0, 3.2, 10.95], [-1.6, 1.6, 12.22], [-0.0, 9.59, 13.51], [-1.59, 1.61, 14.77], [-0.01, 9.65, 16.14], [-1.51, 1.58, 17.23], [2.18, 7.3, 31.35], [1.04, 9.23, 30.98], [-1.34, 2.07, 30.32], [-0.23, 0.09, 29.87], [0.79, 8.48, 28.82], [1.9, 6.46, 28.29], [2.7, 8.88, 27.63], [-1.6, 1.31, 27.05], [2.17, 7.29, 26.12], [1.07, 9.32, 25.54], [-1.32, 2.13, 24.86], [-0.23, 0.1, 24.29], [0.79, 8.49, 23.31], [1.89, 6.48, 22.74], [2.74, 8.81, 22.11], [-1.64, 1.22, 21.62], [2.29, 7.22, 20.48], [1.25, 9.17, 20.07], [-1.6, 2.06, 19.45], [-0.1, 0.23, 18.78], [0.58, 2.51, 31.35], [-0.56, 4.43, 30.98], [0.26, 6.87, 30.32], [1.37, 4.88, 29.87], [-0.81, 3.68, 28.82], [0.3, 1.66, 28.29], [1.1, 4.08, 27.63], [0.0, 6.11, 27.05], [0.57, 2.5, 26.12], [-0.53, 4.53, 25.54], [0.27, 6.93, 24.86], [1.37, 4.89, 24.29], [-0.85, 3.73, 23.36], [0.27, 1.7, 22.81], [0.99, 4.16, 22.13], [-0.04, 6.2, 21.46], [0.34, 2.56, 20.6], [-0.75, 4.57, 20.02], [0.25, 6.95, 19.22], [1.45, 4.92, 19.53], [-4.22, 9.44, 31.35], [-5.35, 11.36, 30.98], [-7.74, 4.21, 30.32], [-6.62, 2.22, 29.87], [-5.6, 10.61, 28.82], [-4.5, 8.59, 28.29], [-3.69, 11.01, 27.63], [-7.99, 3.45, 27.05], [-4.22, 9.42, 26.12], [-5.32, 11.46, 25.54], [-7.72, 4.26, 24.86], [-6.62, 2.23, 24.29], [-5.57, 10.61, 23.34], [-4.4, 8.59, 22.72], [-3.68, 11.0, 22.07], [-8.0, 3.42, 21.63], [-4.14, 9.41, 20.51], [-5.11, 11.47, 19.89], [-7.82, 4.39, 19.61], [-6.53, 2.86, 18.7], [-5.82, 4.64, 31.35], [-6.95, 6.56, 30.98], [-6.14, 9.0, 30.32], [-5.03, 7.02, 29.87], [-7.2, 5.81, 28.82], [-6.1, 3.8, 28.29], [-5.29, 6.22, 27.63], [-6.39, 8.24, 27.05], [-5.82, 4.63, 26.12], [-6.92, 6.66, 25.54], [-6.12, 9.06, 24.86], [-5.02, 7.03, 24.29], [-7.18, 5.84, 23.26], [-6.03, 3.76, 22.73], [-5.2, 6.17, 22.13], [-6.31, 8.29, 21.54], [-5.71, 4.53, 20.52], [-7.02, 6.47, 20.56], [-5.96, 9.03, 19.25], [-6.0, 6.47, 18.66], [-1.02, 8.37, 31.35], [-2.16, 10.29, 30.98], [-4.54, 3.14, 30.32], [-3.43, 1.15, 29.87], [-2.41, 9.54, 28.82], [-1.3, 7.53, 28.29], [-0.5, 9.95, 27.63], [-4.79, 2.38, 27.05], [-1.03, 8.36, 26.12], [-2.12, 10.39, 25.54], [-4.52, 3.19, 24.86], [-3.42, 1.16, 24.29], [-2.39, 9.59, 23.35], [-1.38, 7.56, 22.67], [-0.53, 9.89, 22.08], [-4.78, 2.29, 21.41], [-1.1, 8.45, 20.37], [-2.22, 10.47, 19.72], [-4.23, 3.0, 19.1], [-0.09, 10.26, 18.71], [-2.62, 3.57, 31.35], [-3.76, 5.5, 30.98], [-2.94, 7.94, 30.32], [-1.83, 5.95, 29.87], [-4.0, 4.75, 28.82], [-2.9, 2.73, 28.29], [-2.09, 5.15, 27.63], [-3.19, 7.18, 27.05], [-2.62, 3.56, 26.12], [-3.72, 5.59, 25.54], [-2.92, 7.99, 24.86], [-1.82, 5.96, 24.29], [-3.97, 4.79, 23.39], [-2.95, 2.74, 22.8], [-2.12, 5.19, 22.1], [-3.22, 7.14, 21.27], [-2.74, 3.6, 20.66], [-3.88, 5.59, 19.7], [-3.04, 8.0, 18.99], [-1.79, 6.04, 18.42]], "largest_force_eV_per_A": 0.055}, "run_times": ["structure search with the learned potential PET-MAD and D3 (210 atoms): 517 s on 16 vCPUs (AMD EPYC).", "r²SCAN+rVV10 relaxation of a slab in our DFT code, 3 runs (90 to 210 atoms): 106 to 542 s each on 16 vCPUs (AMD EPYC).", "r²SCAN+rVV10 single point of a slab in our DFT code (210 atoms): 300 s on 60 vCPUs (Intel Xeon).", "r²SCAN+rVV10 single point of a slab in our DFT code, 2 runs (90 to 120 atoms): 94 to 210 s each on 16 vCPUs (AMD EPYC, Intel Xeon)."]}